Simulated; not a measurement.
{"formula": "Fe12O13", "space_group": "P1", "property": "band gap and magnetic moments under pressure", "method": {"name": "r²SCAN+U (U = 2.5 eV on Fe), from cells of slightly less and more volume with the shape and atoms relaxed, at 0 K", "program": "dft", "known_error": "In our tests of r²SCAN on nine mostly stiff crystals without moments, the gap's dE/d ln V was on average 1.0 eV from the measured one and its dE/dP 7 meV per GPa, though a soft crystal's error per GPa can be many times that, and those tests say nothing of a magnet's slopes."}, "notes": ["The remaining notes are on the crystal's structure and ground state.", "In our tests on oxides, the gap in r²SCAN with a U missed measured ones by 0.5 eV on average, and was about as often too wide as too narrow.", "r²SCAN+U can choose the wrong magnetic order, or give one to a crystal that really has none.", "With a U, an order of the d orbitals can distort a crystal far more than it really does."], "caution": "The crystal's structure or ground state is in some doubt; see the notes after the results.", "structure": {"cell": {"a": 6.776, "b": 6.827, "c": 6.834, "alpha": 107.2, "beta": 107.36, "gamma": 107.53}, "sites": [["Fe", "1a", 0, 0, 0], ["Fe", "1a", 0.0563, 0.6989, 0.2252], ["Fe", "1a", 0.1455, 0.3839, 0.4502], ["Fe", "1a", 0.2279, 0.0791, 0.6751], ["Fe", "1a", 0.3179, 0.7745, 0.9189], ["Fe", "1a", 0.3955, 0.4783, 0.1472], ["Fe", "1a", 0.4749, 0.164, 0.3726], ["Fe", "1a", 0.5412, 0.8455, 0.5858], ["Fe", "1a", 0.6141, 0.5452, 0.8328], ["Fe", "1a", 0.6907, 0.2227, 0.0649], ["Fe", "1a", 0.847, 0.6369, 0.5278], ["Fe", "1a", 0.9263, 0.3083, 0.7537], ["O", "1a", 0.0454, 0.3387, 0.0867], ["O", "1a", 0.1361, 0.0648, 0.3274], ["O", "1a", 0.1979, 0.7221, 0.5755], ["O", "1a", 0.2834, 0.4331, 0.801], ["O", "1a", 0.343, 0.1141, 0.0407], ["O", "1a", 0.3943, 0.8178, 0.2581], ["O", "1a", 0.4953, 0.4923, 0.4793], ["O", "1a", 0.5582, 0.188, 0.6964], ["O", "1a", 0.6636, 0.9051, 0.9264], ["O", "1a", 0.725, 0.5464, 0.1689], ["O", "1a", 0.8016, 0.2975, 0.4363], ["O", "1a", 0.9145, 0.9682, 0.674], ["O", "1a", 0.9534, 0.671, 0.8847]], "relaxed_in": "r²SCAN+U (U = 2.5 eV on Fe)", "starting_structure": "a calculated one from the Materials Project"}, "values": {"gap_slope_with_pressure_meV_per_GPa": -10.5, "gap_slope_with_log_volume_eV": 1.69, "least_direct_gap_slope_with_log_volume_eV": null, "log_moment_slope_with_log_volume": 0.11, "hydrostatic_bulk_modulus_GPa": 161}, "ground_state": {"method": "r²SCAN+U", "program": "dft", "energy_above_hull_meV_per_atom": 31, "band_gap_eV": 1.38, "magnetic_order": "antiferromagnetic"}, "notes_on_the_results": {"notes": ["With 2% less and more volume (steps of 0.02 in ln V), and the shape and atoms relaxed, in the same magnetic order, the pressure changes by +3.37 and −3.06 GPa, which is a bulk modulus of 161 GPa. Each 1% of volume changes a by 0.32%, b by 0.38% and c by 0.37%, and the angles too.", "The r²SCAN+U gap changes by −35 meV when squeezed and by +33 meV when stretched, so dE/d ln V is 1.69 eV and dE/dP is −10.5 meV per GPa.", "The least direct gap is given no slope, since the cell folds the bands of a smaller one.", "The integral of the spin density's size, which is 1.86 μB per atom, changes by −0.23% when squeezed and by +0.22% when stretched, so d ln m/d ln V is 0.11.", "The remaining notes are on the crystal's structure and ground state.", "The crystal's relaxation began in space group R-3 with 25 atoms in the primitive cell, and didn't keep that symmetry.", "The lowest calculated mixture of competing phases rests on the fitted energy of Fe, with which that metal's compounds are usually off by 0.1 eV for each of its atoms, and seldom by over 0.3. Alloys and other metal-rich compounds of Fe are left out in r²SCAN+U, and one of them might lower the mixture."]}, "run_times": {"this_property": ["r²SCAN+U relaxation in a fixed cell, 9 runs (50 atoms, 90 k-points, spin-polarised): from 4.7 min (1 step) to 19 min (7 steps) on 16 vCPUs (AMD EPYC), summing to 2.0 h.", "r²SCAN+U single point with band energies, 3 runs (50 atoms, 90 k-points, spin-polarised): from 4.1 min (bands at 57 k-points) to 6.1 min (bands at 46 k-points) on 16 vCPUs (AMD EPYC), summing to 15 min.", "Together these used 36 vCPU-hours."]}}